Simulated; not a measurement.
{"material": "Fd-3m LaRu₂(110) on P6₃/m Nb₃Te₄(10-10)", "family": "joints between two conductors", "design": {"substrate": "Nb3Te4", "film": "LaRu2", "fit": 1}, "method": "One abrupt interface between two stoichiometric slabs in vacuum, at 0 K, with the film strained to the substrate. Indices are on the axes of each space group's standard setting. Each crystal was relaxed beforehand in r²SCAN+rVV10 in VASP. The learned potential PET-MAD ranked its faces and endings, and with D3 chose the arrangement, and but for magnetic metals and some other magnets set the film's thinning and inner displacements and each slab's far face, which DFT holds as they are. r²SCAN+rVV10 in our DFT code (PAW, 480 eV, dipole correction) relaxed up to 6 Å on each side of the interface, and the same atoms of each slab alone, for up to three pairs of endings. The values are those of the pair with the highest work of separation less the cost of its two cuts, which is the potential's less what the bare slabs gain in DFT.", "check_against_measurements": {"summary": "The works were compared with published values for 30 pairs. The 6 pairs of solid elements, whose values rest on estimated surface energies, were 0.27 J/m² off (root mean square), but the 24 of a metal on a carbide, nitride or boride, mostly measured as liquid drops and then raised by 28% (the median by which the solid metals' calculated surface energies exceed their liquids' measured surface tensions), were 1.3 J/m² too high on average, and their differences hardly beat predicting none (1.15 against 1.26 J/m²). The work functions of 41 faces, nearly all of elements, were 0.31 eV off, and 0.11 eV too low on average. Works between other compounds, and the distance, are unchecked. About a fifth of the library was added after this comparison: most of its magnets, ordered alloys and semimetals, every crystal of over 24 atoms, and those with Pr, Nd or a noble gas.", "properties": {"work of separation": {"bar": "missed, with an error in a change of 1.18 J/m², against a bar of 0.45 and 1.44 for predicting no change", "least_change_taken_as_resolved": "1.45 J/m²"}, "contact potential": {"bar": "missed, with an error in a change of 0.41 eV, against a bar of 0.30 and 0.82 for predicting no change", "least_change_taken_as_resolved": "0.45 eV"}}}, "warnings": ["Nothing tests how far the two crystals would react in time, or whether this interface could be grown. Other faces, endings or oxygen contents can give very different values."], "caution": "Some of these results are doubtful; see the notes after them.", "substrate": {"formula": "Nb3Te4", "space_group": "P6_3/m", "lattice_lengths_A": [10.752, 10.752, 3.648], "face": "(10-10)", "cells_in_the_ending": 1, "outer_planes_before_relaxing": "Nb, Te at 0.3 Å, Te at 1.5 Å, Nb at 1.9 Å", "on_the_relaxed_bare_face": "each element's outermost atom lies at a depth of 0.0 Å for Te and 0.5 Å for Nb", "bare_work_function_eV": 4.75}, "film": {"formula": "LaRu2", "space_group": "Fd-3m", "lattice_lengths_A": [7.657, 7.657, 7.657], "face": "(110)", "cells_in_the_ending": 1, "outer_planes_before_relaxing": "Ru₂, La₂Ru₂ at 1.4 Å, Ru₂ at 2.7 Å", "on_the_relaxed_bare_face": "each element's outermost atom lies at a depth of 0.0 Å for Ru and 0.4 Å for La", "note": "The lattice lengths are the unstrained crystal's, and the bare levels the strained film's.", "bare_work_function_eV": 3.7}, "fit": "2 cells of LaRu₂(110) on 2 of Nb₃Te₄(10-10), with [001] along [0001], in 78.5 Å² and 116 atoms; the film is strained by −0.7% and −4.7% in the plane and +4.5% along its normal", "values": {"work_of_separation_J_per_m2": 2.47, "shortest_distance_across_A": 2.51, "contact_potential_eV": -1.05}, "standard_errors": {}, "definitions": {"work_of_separation_J_per_m2": "The energy to part the interface into two relaxed slabs, with the film still strained.", "shortest_distance_across_A": "The shortest distance between an atom of the substrate and one of the film.", "contact_potential_eV": "The film's work function less the substrate's, on the bare faces that join."}, "search": ["the learned potential PET-MAD, with D3's dispersion, relaxed 48 placings of 6 pairs of endings, and has a work of separation of 2.32 J/m² for this one", "Nb₃Te₄ ends, before relaxing and in one cell of its face, in Nb, Te at 0.3 Å, Te at 1.5 Å, Nb at 1.9 Å", "LaRu₂ ends, before relaxing and in one cell of its face, in Ru₂, La₂Ru₂ at 1.4 Å, Ru₂ at 2.7 Å"], "other_endings": ["in the same DFT with Nb₃Te₄ ending in Te, Te₂ at 0.6 Å, Nb at 1.1 Å, Nb₂ at 2.1 Å, which ranks 0.36 J/m² behind: contact potential −1.03 eV and work of separation 2.14 J/m², with a bare work function of 4.74 eV for Nb₃Te₄ and Ru–Te nearest across (its joined cell's furthest atom, of Ru, moved 1.12 Å)", "in the same DFT with LaRu₂ ending in Ru, La₂Ru₂ at 1.4 Å, Ru₂ at 2.7 Å (the cut goes through a plane of Ru₂, and leaves it partly filled, with Ru), which ranks 0.39 J/m² behind: contact potential −1.33 eV and work of separation 2.01 J/m², with a bare work function of 3.42 eV for LaRu₂ and Ru–Nb nearest across (its joined cell's furthest atom, of La, moved 0.74 Å; less sure, for a rearranged bare slab)"], "bonding": "shortest distance across 2.51 Å (Ru–Nb, the film's atom first); contacts within 1.17 times their covalent radii and 0.7 Å of both atoms' shortest: Ru–Nb 8.9 per nm² at 2.51–3.13 Å, Ru–Te 8.9 per nm² at 2.63–2.84 Å, La–Te 2.5 per nm² at 3.25 Å", "structure": {"cell_A": [[7.296, 0.0, 0.0], [0.0, 10.752, 0.0], [0.0, 0.0, 44.8]], "symbols": "Te Te Te Nb Nb Nb Nb Te Te Te Nb Te Te Nb Te Te Te Nb Nb Nb Nb Te Te Te Nb Te Te Nb Te Te Te Nb Nb Nb Nb Te Te Te Nb Te Te Nb Te Te Te Nb Nb Nb Nb Te Te Te Nb Te Te Nb La La Ru Ru Ru Ru La La Ru Ru Ru Ru La La Ru Ru Ru Ru La La Ru Ru Ru Ru La La Ru Ru Ru Ru La La Ru Ru Ru Ru La La Ru Ru Ru Ru La La Ru Ru Ru Ru La La Ru Ru Ru Ru La La Ru Ru Ru Ru", "substrate_atoms": 56, "positions_from_the_learned_potential_A": [[2.74, 1.99, 7.05], [0.91, 5.29, 7.37], [0.91, 9.3, 7.56], [2.74, 7.31, 8.29], [0.91, 1.36, 9.02], [2.74, 3.82, 9.14], [0.91, 8.43, 10.25], [2.73, 6.37, 10.85], [2.74, 10.64, 10.69], [0.91, 3.15, 11.14], [0.91, 0.67, 12.84], [0.91, 8.65, 13.18], [2.74, 2.1, 14.38], [2.74, 10.09, 14.72], [2.74, 7.54, 16.31], [0.91, 0.0, 16.88], [0.91, 4.26, 16.92], [2.74, 2.2, 17.38], [0.91, 6.91, 18.33], [2.74, 9.21, 18.54], [0.98, 3.14, 19.47], [2.78, 1.1, 19.96], [2.69, 5.38, 20.23], [0.89, 8.73, 20.5], [0.6, 6.39, 22.06], [1.15, 2.25, 22.96], [2.77, 7.7, 23.36], [2.43, 4.77, 23.29], [6.39, 1.99, 7.05], [4.56, 5.29, 7.37], [4.56, 9.3, 7.56], [6.39, 7.31, 8.29], [4.56, 1.36, 9.02], [6.38, 3.82, 9.14], [4.56, 8.43, 10.25], [6.38, 6.37, 10.85], [6.39, 10.64, 10.69], [4.56, 3.15, 11.14], [4.56, 0.67, 12.84], [4.56, 8.65, 13.18], [6.38, 2.1, 14.38], [6.38, 10.09, 14.72], [6.38, 7.54, 16.31], [4.56, 0.0, 16.88], [4.56, 4.26, 16.92], [6.38, 2.2, 17.38], [4.56, 6.91, 18.33], [6.38, 9.21, 18.54], [4.54, 3.17, 19.45], [6.4, 1.15, 19.95], [6.4, 5.32, 19.96], [4.6, 8.6, 20.55], [4.88, 6.0, 22.26], [4.78, 3.19, 22.4], [6.29, 7.91, 23.77], [6.78, 4.37, 24.01], [3.74, 1.2, 37.72], [1.27, 3.91, 37.75], [6.17, 5.25, 37.37], [6.18, 2.55, 37.37], [4.35, 3.89, 36.18], [0.7, 1.22, 36.15], [7.12, 3.9, 34.7], [5.2, 1.22, 34.7], [2.53, 2.57, 34.91], [2.52, 5.24, 34.89], [0.72, 1.21, 33.38], [4.32, 3.92, 33.37], [3.43, 1.22, 31.98], [1.6, 3.91, 31.98], [6.17, 5.26, 31.98], [6.16, 2.57, 31.97], [4.34, 3.91, 30.56], [0.7, 1.22, 30.55], [7.11, 3.89, 29.2], [5.13, 1.22, 28.97], [2.51, 2.57, 29.3], [2.59, 5.29, 29.15], [0.87, 1.16, 27.76], [4.31, 3.93, 27.78], [3.97, 1.01, 24.73], [1.83, 3.63, 26.42], [6.45, 5.16, 26.46], [5.99, 2.7, 26.41], [4.37, 4.13, 24.93], [0.25, 1.35, 25.28], [3.74, 6.57, 37.72], [1.27, 9.28, 37.75], [6.17, 10.62, 37.37], [6.18, 7.93, 37.37], [4.35, 9.26, 36.18], [0.7, 6.59, 36.15], [7.12, 9.28, 34.7], [5.2, 6.59, 34.7], [2.53, 7.95, 34.91], [2.52, 10.61, 34.89], [0.72, 6.59, 33.38], [4.32, 9.29, 33.37], [3.43, 6.6, 31.98], [1.6, 9.29, 31.98], [6.17, 10.63, 31.98], [6.16, 7.95, 31.97], [4.34, 9.29, 30.56], [0.7, 6.6, 30.55], [7.15, 9.33, 29.2], [5.34, 6.65, 29.17], [2.58, 7.93, 29.08], [2.54, 10.62, 28.98], [0.87, 6.63, 27.69], [4.27, 9.31, 27.71], [3.76, 6.59, 26.19], [1.57, 9.34, 26.04], [6.17, 10.53, 26.54], [6.39, 7.95, 26.42], [4.41, 9.44, 24.93], [0.87, 6.3, 24.85]], "relaxed_positions_A": [[2.74, 1.99, 7.05], [0.91, 5.29, 7.37], [0.91, 9.3, 7.56], [2.74, 7.31, 8.29], [0.91, 1.36, 9.02], [2.74, 3.82, 9.14], [0.91, 8.43, 10.25], [2.73, 6.37, 10.85], [2.74, 10.64, 10.69], [0.91, 3.15, 11.14], [0.91, 0.67, 12.84], [0.91, 8.65, 13.18], [2.74, 2.1, 14.38], [2.74, 10.09, 14.72], [2.74, 7.54, 16.31], [0.91, 0.0, 16.88], [0.91, 4.26, 16.92], [2.74, 2.2, 17.38], [0.91, 6.91, 18.33], [2.74, 9.21, 18.54], [0.94, 3.13, 19.43], [2.75, 1.1, 19.96], [2.67, 5.35, 20.27], [0.88, 8.69, 20.51], [0.58, 6.35, 22.12], [1.21, 2.03, 23.28], [2.78, 7.65, 23.45], [2.36, 4.75, 23.32], [6.39, 1.99, 7.05], [4.56, 5.29, 7.37], [4.56, 9.3, 7.56], [6.39, 7.31, 8.29], [4.56, 1.36, 9.02], [6.38, 3.82, 9.14], [4.56, 8.43, 10.25], [6.38, 6.37, 10.85], [6.39, 10.64, 10.69], [4.56, 3.15, 11.14], [4.56, 0.67, 12.84], [4.56, 8.65, 13.18], [6.38, 2.1, 14.38], [6.38, 10.09, 14.72], [6.38, 7.54, 16.31], [4.56, 0.0, 16.88], [4.56, 4.26, 16.92], [6.38, 2.2, 17.38], [4.56, 6.91, 18.33], [6.38, 9.21, 18.54], [4.55, 3.15, 19.44], [6.4, 1.13, 19.96], [6.41, 5.33, 19.95], [4.6, 8.58, 20.56], [4.88, 5.99, 22.3], [4.74, 3.21, 22.38], [6.35, 7.9, 23.88], [6.79, 4.28, 24.03], [3.65, 1.26, 37.92], [1.18, 3.97, 37.94], [6.08, 5.31, 37.56], [6.09, 2.62, 37.57], [4.25, 3.95, 36.37], [0.61, 1.28, 36.34], [7.03, 3.97, 34.89], [5.11, 1.28, 34.89], [2.43, 2.64, 35.11], [2.42, 5.3, 35.08], [0.62, 1.28, 33.57], [4.23, 3.98, 33.56], [3.34, 1.29, 32.17], [1.51, 3.97, 32.17], [6.08, 5.32, 32.17], [6.07, 2.64, 32.16], [4.25, 3.98, 30.75], [0.6, 1.29, 30.74], [7.04, 3.92, 29.29], [4.99, 1.21, 29.21], [2.36, 2.61, 29.39], [2.52, 5.24, 29.28], [0.78, 1.12, 27.97], [4.28, 3.83, 27.92], [4.29, 0.69, 24.37], [1.91, 3.39, 26.45], [6.49, 5.01, 26.42], [5.83, 2.61, 26.5], [4.42, 3.96, 24.95], [0.15, 1.18, 25.53], [3.65, 6.64, 37.92], [1.18, 9.35, 37.94], [6.08, 10.69, 37.56], [6.09, 7.99, 37.57], [4.25, 9.33, 36.37], [0.61, 6.66, 36.34], [7.03, 9.34, 34.89], [5.11, 6.66, 34.89], [2.43, 8.01, 35.11], [2.42, 10.68, 35.08], [0.62, 6.65, 33.57], [4.23, 9.36, 33.56], [3.34, 6.66, 32.17], [1.51, 9.35, 32.17], [6.08, 10.7, 32.17], [6.07, 8.01, 32.16], [4.25, 9.35, 30.75], [0.6, 6.66, 30.74], [7.02, 9.32, 29.36], [5.24, 6.6, 29.36], [2.49, 7.88, 29.18], [2.39, 10.56, 29.22], [0.8, 6.6, 27.78], [4.13, 9.15, 27.89], [3.71, 6.43, 26.31], [1.55, 9.31, 26.23], [5.91, 10.46, 26.74], [6.4, 7.82, 26.55], [4.37, 9.15, 25.12], [0.9, 6.17, 24.98]], "largest_force_eV_per_A": 0.075}, "notes_on_the_results": {"warnings": ["The joined cell has rearranged, moving an atom of Te in Nb₃Te₄ by 1.5 Å and an atom of La in LaRu₂ by 2.4 Å, and another search could end elsewhere.", "The crystals have begun to react or mix, and the values include that. These atoms have lost at least half of their shortest bonds to their own crystal, and are bonded to the other: 1 La of LaRu₂ (from Ru to Te).", "Alone, the slab of Nb₃Te₄ has rearranged, moving an atom of Nb by 2.2 Å. Its bare levels are that slab's, and the work is measured against it."]}, "run_times": ["structure search with the learned potential PET-MAD and D3 (116 atoms): 421 s on 16 vCPUs (AMD EPYC).", "r²SCAN+rVV10 relaxation of a slab in our DFT code, 7 runs (56 to 116 atoms): 48 to 855 s each on 16 vCPUs (AMD EPYC).", "r²SCAN+rVV10 single point of a slab in our DFT code, 3 runs (116 atoms): 321 to 373 s each on 60 vCPUs (Intel Xeon).", "r²SCAN+rVV10 single point of a slab in our DFT code, 4 runs (56 to 60 atoms): 62 to 206 s each on 16 vCPUs (AMD EPYC, Intel Xeon)."]}